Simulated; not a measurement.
{"formula": "BiFe2Si2O9", "space_group": "P1", "property": "band gap and magnetic moments under pressure", "method": {"name": "r²SCAN+U+rVV10 (U = 2.5 eV on Fe), from cells of slightly less and more volume with the shape and atoms relaxed, at 0 K", "program": "dft", "known_error": "In our tests of r²SCAN on nine mostly stiff crystals without moments, the gap's dE/d ln V was on average 1.0 eV from the measured one and its dE/dP 7 meV per GPa, though a soft crystal's error per GPa can be many times that, and those tests say nothing of a magnet's slopes."}, "notes": ["Its molecules, chains or layers are only weakly bound to one another, so the modulus, and any slope per GPa, is rough.", "The slopes leave out spin–orbit coupling, which can change them.", "The remaining notes are on the crystal's structure and ground state.", "In our tests on oxides, the gap in r²SCAN with a U missed measured ones by 0.5 eV on average, and was about as often too wide as too narrow.", "r²SCAN+U+rVV10 can choose the wrong magnetic order, or give one to a crystal that really has none."], "caution": "Some of these results are doubtful; see the notes after them.", "values": {"gap_slope_with_pressure_meV_per_GPa": -2.3, "gap_slope_with_log_volume_eV": 0.13, "least_direct_gap_slope_with_log_volume_eV": 0.09, "log_moment_slope_with_log_volume": 0.08, "hydrostatic_bulk_modulus_GPa": 55.8}, "structure": {"cell": {"a": 5.147, "b": 5.186, "c": 7.639, "alpha": 95.53, "beta": 96.46, "gamma": 119.22}, "sites": [["Bi", "1a", 0, 0, 0], ["Fe", "1a", 0.4322, 0.7516, 0.2823], ["Fe", "1a", 0.7521, 0.4262, 0.2756], ["Si", "1a", 0.2155, 0.5515, 0.6498], ["Si", "1a", 0.5533, 0.2075, 0.6474], ["O", "1a", 0.0682, 0.7021, 0.148], ["O", "1a", 0.1315, 0.5085, 0.4372], ["O", "1a", 0.3927, 0.4009, 0.1324], ["O", "1a", 0.4022, 0.9069, 0.738], ["O", "1a", 0.4178, 0.4111, 0.7224], ["O", "1a", 0.4992, 0.1327, 0.4342], ["O", "1a", 0.6943, 0.0454, 0.1435], ["O", "1a", 0.7244, 0.7502, 0.4186], ["O", "1a", 0.9122, 0.3941, 0.7378]], "relaxed_in": "r²SCAN+U+rVV10 (U = 2.5 eV on Fe)", "starting_structure": "a calculated one from the Alexandria database"}, "ground_state": {"method": "r²SCAN+U+rVV10", "program": "dft", "energy_above_hull_meV_per_atom": 82, "band_gap_eV": 1.01, "band_gap_with_spin_orbit_eV": 1.0, "magnetic_order": "ferrimagnetic", "kind_of_order_is_decided_in_this_method": false}, "notes_on_the_results": {"notes": ["With 2% less and more volume (steps of 0.02 in ln V), and the shape and atoms relaxed, in the same magnetic order, the pressure changes by +1.23 and −1.00 GPa, which is a bulk modulus of 55.8 GPa. Each 1% of volume changes a by 0.14%, b by 0.14% and c by 0.64%, and the angles too.", "The r²SCAN+U+rVV10 gap changes by −5 meV when squeezed and by +1 meV when stretched, so dE/d ln V is 0.13 eV and dE/dP is −2.3 meV per GPa. The two sides differ, so that slope is rough.", "The least direct gap changes by −4 meV when squeezed and by 0 meV when stretched, so its dE/d ln V is 0.09 eV and its dE/dP is −1.6 meV per GPa. The two sides differ, so that slope is rough.", "The integral of the spin density's size, which is 0.62 μB per atom, changes by −0.17% when squeezed and by +0.16% when stretched, so d ln m/d ln V is 0.08. The net moment doesn't change.", "A slope of under 1 eV in the volume is within the method's error, so even its sign is unsure.", "The remaining notes are on the crystal's structure and ground state.", "The crystal's relaxation began in space group Cm with 14 atoms in the primitive cell, and didn't keep that symmetry.", "The magnetic order is undecided, since the lowest states are too close to rank with confidence.", "The gap depends on the order: in r²SCAN+U+rVV10 and on the same k-points, another state, with opposed spins and no net moment, has a gap that is 0.15 eV wider.", "Against the structure on which the magnetic orders were first compared, the lowest one's relaxation shifts atoms by up to 0.12 Å."]}, "run_times": {"this_property": ["r²SCAN+U+rVV10 relaxation in a fixed cell, 11 runs (28 atoms, 120 k-points, spin-polarised): from 93 s (1 step) to 5.3 min (7 steps) on 16 vCPUs (AMD EPYC), summing to 41 min.", "r²SCAN+U+rVV10 single point, 2 runs (14 atoms, spin-polarised): 19 s (245 k-points) and 41 s (252 k-points) on 16 vCPUs (AMD EPYC).", "r²SCAN+U+rVV10 single point with band energies, 3 runs (14 atoms, spin-polarised): from 33 s to 44 s (both of those: 245 k-points, bands at 90 k-points) on 16 vCPUs (AMD EPYC), summing to 2.0 min.", "Together these used 12 vCPU-hours."]}}